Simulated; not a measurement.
{"material": "BaTiO₃/Ba₀.₅Ca₀.₅Zr₀.₇₅Ti₀.₂₅O₃ on Ba₀.₅Ca₀.₅Zr₀.₇₅Ti₀.₂₅O₃(001)", "family": "junctions of perovskite oxides", "design": {"substrate": "Ba0.5Ca0.5Zr0.75Ti0.25O3", "face": "001", "first": "BaTiO3", "second": "Ba0.5Ca0.5Zr0.75Ti0.25O3"}, "junction": "BaTiO₃/Ba₀.₅Ca₀.₅Zr₀.₇₅Ti₀.₂₅O₃ on Ba₀.₅Ca₀.₅Zr₀.₇₅Ti₀.₂₅O₃(001)", "structure": "perovskite", "substrate": "Ba₀.₅Ca₀.₅Zr₀.₇₅Ti₀.₂₅O₃", "face": "(001)", "method": {"program": "dft", "version": "0.2.0 for most permittivities and relaxations of superlattices", "settings": "PAW at 520 eV. Each layer is relaxed in r²SCAN as a strained bulk crystal. Its band edges are those of a dielectric-dependent hybrid, which is PBE0 with its share of exact exchange set once to the inverse of the layer's electronic permittivity in r²SCAN. r²SCAN adds the shifts from a finer k-mesh and from spin–orbit coupling. The potentials at the atoms of an r²SCAN superlattice line up the two layers, whose middles are held while the interfaces relax, and the barriers are the mean of its two interfaces'."}, "check_against_measurements": {"summary": "The barrier for holes was compared with five measured junctions (Schafranek et al., 2011; Treske et al., 2015; Baniecki et al., 2017; Kim et al., 2019; Hoffmann et al., 2026), which are too few for a verdict. Two of the five are photoemission values that their authors think 0.3 and 0.4 eV too small, and two more junctions were left out since laboratories disagree. Its mean error was 0.58 eV in a value, more than the measured values' mean size of 0.34 eV, and 0.43 eV in a change between two junctions, which beats predicting no change (0.73 eV) only through one of the five. Two barriers calculated as 1.1 eV were measured as 0.16 and 0.30 eV, and one calculated as −0.54 eV as 0.15 eV. HSE06, which hadn't been chosen beforehand, did better on the same five, with 0.37 eV in a value and 0.16 eV in a change. The barrier for electrons did worse than predicting no change, with a mean error of 1.2 eV on six junctions, whose values were derived from valence offsets and gaps, or from tunnelling fits that their authors call underestimates (Kim et al., 2017 and 2019; Cho et al., 2021). Alloys and the gaps are unchecked.", "properties": {"barrier for holes": {"bar": "missed, with too few cases, an error in a change of 0.43 eV, against a bar of 0.35 and 0.73 for predicting no change, and an error in a value of 0.58 eV, against a bar of 0.17", "least_change_taken_as_resolved": "0.75 eV"}}, "failed": {"barrier for electrons": "an error in a change of 0.83 eV, against a bar of 0.13 and 0.27 for predicting no change"}}, "warnings": "An alloy is one small ordered cell, the interfaces are undoped, and the atoms don't vibrate. Whether a layer could be grown, or would relax its strain, separate or take another structure, is untested. Each bulk layer keeps a centre of inversion, so a ferroelectric is calculated unpolarised. The superlattice's free planes can polarise. In five junctions with a titanate, barring their moves in the plane changed the r²SCAN line-up by up to 0.05 eV. Relaxed in the DFT code's r²SCAN, eleven alloys' lattice constants lay from 0.1% below to 0.8% above the interpolated ones, so an alloy's strains can be out by that much. Two B cations in equal amounts are in rock-salt order, whose gap may be far from a random alloy's. The layers share an AO plane at one interface and a BO₂ plane at the other, and the barriers are the mean of the two. Those planes leave no charge even where the cations' valences differ, so any electron gas is left out.", "definitions": "The barrier for electrons is the second layer's conduction edge less the first's, and that for holes is the first's valence edge less the second's. Of the four methods, the last is the result, and the only one that the check against measurements speaks of. The substrate only sets the lattice in the plane. Strain is positive under tension, against a lattice that in an alloy is interpolated linearly between calculated ones.", "barriers_from_the_first_layer_into_the_second_eV": {"r²SCAN": {"electrons": 0.546, "holes": 0.461}, "HSE06": {"electrons": 0.593, "holes": 0.466}, "dielectric-dependent hybrid": {"electrons": 0.738, "holes": 0.743}, "that hybrid with spin–orbit coupling": {"electrons": 0.741, "holes": 0.747}}, "calculated_alignment": "straddling (type I)", "layers": [{"material": "BaTiO₃", "is_an_ordered_model_of_an_alloy": false, "strains_along_the_cell_vectors_in_the_plane_percent": [1.58, 1.58], "principal_strains_in_the_plane_percent": [1.58, 1.58], "strain_along_the_growth_percent": -1.08, "mean_bonds_A": {"Ti–O": 2.011}, "mean_B_O_B_angles_degrees": {"in the plane": 180.0, "across the plane": 180.0}, "electronic_permittivity_r2scan": 6.07, "share_of_exact_exchange": 0.165, "orbitals_of_the_edges_r2scan": {"valence": {"O 2p": 0.999}, "conduction": {"Ti 3d": 1.0}}, "gap_eV": {"r²SCAN": 2.068, "HSE06": 3.12, "dielectric-dependent hybrid": 3.102, "that hybrid with spin–orbit coupling": 3.095}, "structure_before_relaxing_A": {"symbols": ["O", "O", "O", "O", "O", "O", "O", "O", "O", "O", "O", "O", "Ti", "Ti", "Ti", "Ti", "Ba", "Ba", "Ba", "Ba"], "cell": [[5.738, 0.0, 0.0], [0.0, 5.738, 0.0], [0.0, 0.0, 7.913428]], "positions": [[1.29105, 1.57795, -0.197858], [4.16005, 1.29105, 0.197858], [1.57795, 4.44695, -0.197858], [4.44695, 4.16005, 0.197858], [0.286868, 0.0, 1.978357], [2.582132, 2.869, 1.978357], [1.29105, 1.57795, 4.154572], [4.16005, 1.29105, 3.758856], [1.57795, 4.44695, 4.154572], [4.44695, 4.16005, 3.758856], [-0.286868, 0.0, 5.935071], [3.155868, 2.869, 5.935071], [0.0, 0.0, 0.0], [2.869, 2.869, 0.0], [0.0, 0.0, 3.956714], [2.869, 2.869, 3.956714], [2.869, 0.0, 1.978357], [0.0, 2.869, 1.978357], [2.869, 0.0, 5.935071], [0.0, 2.869, 5.935071]]}, "structure_after_relaxing_A": {"symbols": ["O", "O", "O", "O", "O", "O", "O", "O", "O", "O", "O", "O", "Ti", "Ti", "Ti", "Ti", "Ba", "Ba", "Ba", "Ba"], "cell": [[5.738, 0.0, 0.0], [0.0, 5.738, 0.0], [0.0, 0.0, 7.901774]], "positions": [[1.434588, 1.434534, 7.901626], [4.303588, 1.434466, 0.000148], [1.434412, 4.303534, 7.901626], [4.303412, 4.303466, 0.000148], [0.000224, -1.9e-05, 1.975444], [2.868776, 2.868981, 1.975444], [1.434588, 1.434534, 3.951035], [4.303588, 1.434466, 3.950739], [1.434412, 4.303534, 3.951035], [4.303412, 4.303466, 3.950739], [5.737776, 1.9e-05, 5.926331], [2.869224, 2.869019, 5.926331], [0.0, -0.0, -0.0], [2.869, 2.869, -0.0], [0.0, 0.0, 3.950887], [2.869, 2.869, 3.950887], [2.869004, -9e-06, 1.975444], [-4e-06, 2.868991, 1.975444], [2.868996, 9e-06, 5.926331], [4e-06, 2.869009, 5.926331]]}}, {"material": "Ba₀.₅Ca₀.₅Zr₀.₇₅Ti₀.₂₅O₃", "is_an_ordered_model_of_an_alloy": true, "strains_along_the_cell_vectors_in_the_plane_percent": [0.0, 0.0], "principal_strains_in_the_plane_percent": [0.0, 0.0], "strain_along_the_growth_percent": 0.79, "mean_bonds_A": {"Zr–O": 2.1, "Ti–O": 1.992}, "mean_B_O_B_angles_degrees": {"in the plane": 159.9, "across the plane": 157.8}, "electronic_permittivity_r2scan": 4.7, "share_of_exact_exchange": 0.213, "orbitals_of_the_edges_r2scan": {"valence": {"O 2p": 0.992}, "conduction": {"O 2p": 0.023, "Zr 4d": 0.268, "Ti 3d": 0.703}}, "gap_eV": {"r²SCAN": 3.075, "HSE06": 4.178, "dielectric-dependent hybrid": 4.583, "that hybrid with spin–orbit coupling": 4.582}, "structure_before_relaxing_A": {"symbols": ["O", "O", "O", "O", "O", "O", "O", "O", "O", "O", "O", "O", "Zr", "Zr", "Zr", "Ti", "Ba", "Ca", "Ba", "Ca"], "cell": [[5.738, 0.0, 0.0], [0.0, 5.738, 0.0], [0.0, 0.0, 8.115]], "positions": [[1.29105, 1.57795, -0.202869], [4.16005, 1.29105, 0.202869], [1.57795, 4.44695, -0.202869], [4.44695, 4.16005, 0.202869], [0.286909, 0.0, 2.02875], [2.582091, 2.869, 2.02875], [1.29105, 1.57795, 4.260369], [4.16005, 1.29105, 3.854631], [1.57795, 4.44695, 4.260369], [4.44695, 4.16005, 3.854631], [-0.286909, 0.0, 6.08625], [3.155909, 2.869, 6.08625], [0.0, 0.0, 0.0], [2.869, 2.869, 0.0], [0.0, 0.0, 4.0575], [2.869, 2.869, 4.0575], [2.869, 0.0, 2.02875], [0.0, 2.869, 2.02875], [2.869, 0.0, 6.08625], [0.0, 2.869, 6.08625]]}, "structure_after_relaxing_A": {"symbols": ["O", "O", "O", "O", "O", "O", "O", "O", "O", "O", "O", "O", "Zr", "Zr", "Zr", "Ti", "Ba", "Ca", "Ba", "Ca"], "cell": [[5.738, 0.0, 0.0], [0.0, 5.738, 0.0], [-0.04251, 0.026019, 8.17949]], "positions": [[1.10555, 1.749395, 7.751306], [4.039526, 1.173594, -0.040097], [1.655964, 4.590425, 8.219587], [4.58994, 4.014624, 0.428184], [0.153935, 0.408132, 2.05594], [2.545325, 2.684468, 2.120985], [1.307867, 1.634569, 4.412253], [4.17262, 1.427864, 4.129732], [1.52287, 4.336155, 4.049758], [4.387623, 4.12945, 3.767236], [5.541555, -0.382113, 6.12355], [3.150165, 3.07955, 6.058505], [0.0, 0.0, -0.0], [2.869, 2.869, -0.0], [-0.021255, 0.013009, 4.089745], [2.847745, 2.882009, 4.089745], [2.914174, -0.035715, 2.095244], [0.093308, 2.819874, 2.183095], [2.781316, 0.061734, 6.084246], [-0.135819, 2.944145, 5.996395]]}}], "superlattice": {"thicknesses_A": {"Ba₀.₅Ca₀.₅Zr₀.₇₅Ti₀.₂₅O₃": 22.5, "BaTiO₃": 25.7}, "atoms_held": [1, 3, 6, 8, 11, 14, 17, 20, 23, 26, 29, 31, 34, 36, 39, 42, 45, 48, 51, 53, 56, 59, 63, 66, 70, 73, 76, 79, 82, 85, 89, 92, 95, 98, 102, 105, 108, 111, 115, 118], "structure_before_relaxing_A": {"symbols": ["O", "O", "O", "O", "O", "O", "O", "O", "O", "O", "O", "O", "O", "O", "O", "O", "O", "O", "O", "O", "O", "O", "O", "O", "O", "O", "O", "O", "O", "O", "O", "O", "O", "Zr", "Zr", "Zr", "Zr", "Zr", "Zr", "Zr", "Zr", "Ti", "Ti", "Ti", "Ba", "Ba", "Ba", "Ca", "Ca", "Ca", "Ba", "Ba", "Ca", "Ca", "Ca", "O", "O", "O", "O", "O", "O", "O", "O", "O", "O", "O", "O", "O", "O", "O", "O", "O", "O", "O", "O", "O", "O", "O", "O", "O", "O", "O", "O", "O", "O", "O", "O", "O", "O", "O", "O", "O", "O", "O", "Ti", "Ti", "Ti", "Ti", "Ti", "Ti", "Ti", "Ti", "Ti", "Ti", "Ti", "Ti", "Ti", "Ba", "Ba", "Ba", "Ba", "Ba", "Ba", "Ba", "Ba", "Ba", "Ba", "Ba", "Ba", "Ba"], "cell": [[5.738, 0.0, 0.0], [0.0, 5.738, 0.0], [-0.116902, 0.071552, 48.174363]], "positions": [[1.031158, 1.794928, 47.746179], [1.10555, 1.749395, 7.751306], [1.06304, 1.775414, 15.930796], [3.997016, 1.199613, 8.139393], [3.954506, 1.225632, 16.318883], [1.698474, 4.564406, 0.040097], [1.655964, 4.590425, 8.219587], [1.613454, 4.616444, 16.399077], [4.54743, 4.040643, 8.607674], [4.50492, 4.066662, 16.787164], [0.153935, 0.408132, 2.05594], [0.111425, 0.434151, 10.23543], [0.068915, 0.46017, 18.41492], [2.545325, 2.684468, 2.120985], [2.502815, 2.710487, 10.300475], [2.460305, 2.736506, 18.479965], [1.307867, 1.634569, 4.412253], [1.265357, 1.660588, 12.591743], [1.222847, 1.686607, 20.771233], [4.17262, 1.427864, 4.129732], [4.13011, 1.453883, 12.309222], [4.0876, 1.479902, 20.488712], [1.52287, 4.336155, 4.049758], [1.48036, 4.362174, 12.229248], [1.43785, 4.388193, 20.408738], [4.387623, 4.12945, 3.767236], [4.345113, 4.155469, 11.946726], [4.302603, 4.181488, 20.126216], [5.541555, 5.355887, 6.12355], [5.499045, 5.381906, 14.30304], [3.150165, 3.07955, 6.058505], [3.107655, 3.105569, 14.237995], [3.065145, 3.131588, 22.417485], [0.0, 0.0, 0.0], [5.69549, 0.026019, 8.17949], [5.65298, 0.052038, 16.35898], [2.82649, 2.895019, 8.17949], [2.78398, 2.921038, 16.35898], [5.716745, 0.013009, 4.089745], [5.674235, 0.039028, 12.269235], [5.631725, 0.065047, 20.448725], [2.847745, 2.882009, 4.089745], [2.805235, 2.908028, 12.269235], [2.762725, 2.934047, 20.448725], [2.914174, 5.702285, 2.095244], [2.871664, 5.728304, 10.274734], [2.829154, 5.754323, 18.454224], [0.093308, 2.819874, 2.183095], [0.050798, 2.845893, 10.362585], [0.008288, 2.871912, 18.542075], [2.781316, 0.061734, 6.084246], [2.738806, 0.087753, 14.263736], [5.602181, 2.944145, 5.996395], [5.559671, 2.970164, 14.175885], [5.517161, 2.996183, 22.355375], [1.317686, 1.506086, 24.468893], [1.317686, 1.506086, 32.370667], [1.317686, 1.506086, 40.272441], [4.186686, 1.506018, 24.469189], [4.186686, 1.506018, 32.370963], [4.186686, 1.506018, 40.272737], [4.303588, 1.434466, 0.000148], [1.31751, 4.375086, 24.468893], [1.31751, 4.375086, 32.370667], [1.31751, 4.375086, 40.272441], [4.186509, 4.375018, 24.469189], [4.186509, 4.375018, 32.370963], [4.186509, 4.375018, 40.272737], [4.303412, 4.303466, 0.000148], [5.621322, 0.071533, 26.444485], [5.621322, 0.071533, 34.346259], [5.621322, 0.071533, 42.248033], [2.751873, 2.940533, 26.444485], [2.751874, 2.940533, 34.346259], [2.751874, 2.940533, 42.248033], [1.317686, 1.506086, 28.420076], [1.317686, 1.506086, 36.32185], [1.317686, 1.506086, 44.223624], [4.186686, 1.506018, 28.41978], [4.186685, 1.506018, 36.321554], [4.186686, 1.506018, 44.223328], [1.31751, 4.375086, 28.420076], [1.31751, 4.375086, 36.32185], [1.31751, 4.375086, 44.223624], [4.186509, 4.375018, 28.41978], [4.186509, 4.375018, 36.321554], [4.186509, 4.375018, 44.223328], [5.620874, 0.071571, 22.493598], [5.620874, 0.071571, 30.395372], [5.620874, 0.071571, 38.297146], [5.620874, 0.071571, 46.19892], [2.752322, 2.940571, 30.395372], [2.752322, 2.940571, 38.297146], [2.752322, 2.940571, 46.19892], [5.621098, 0.071552, 24.469041], [5.621098, 0.071552, 32.370815], [5.621098, 0.071552, 40.272589], [2.752098, 2.940552, 24.469041], [2.752098, 2.940552, 32.370815], [2.752098, 2.940552, 40.272589], [2.869, 2.869, -0.0], [5.621098, 0.071552, 28.419928], [5.621098, 0.071552, 36.321702], [5.621098, 0.071552, 44.223476], [2.752098, 2.940552, 28.419928], [2.752098, 2.940552, 36.321702], [2.752098, 2.940552, 44.223476], [2.752101, 0.071543, 26.444485], [2.752101, 0.071543, 34.346259], [2.752101, 0.071543, 42.248033], [5.621094, 2.940543, 26.444485], [5.621094, 2.940543, 34.346259], [5.621094, 2.940543, 42.248033], [2.752094, 0.071561, 22.493598], [2.752094, 0.071561, 30.395372], [2.752094, 0.071561, 38.297146], [2.752094, 0.071561, 46.19892], [5.621102, 2.940561, 30.395372], [5.621102, 2.940561, 38.297146], [5.621102, 2.940561, 46.19892]]}, "structure_after_relaxing_A": {"symbols": ["O", "O", "O", "O", "O", "O", "O", "O", "O", "O", "O", "O", "O", "O", "O", "O", "O", "O", "O", "O", "O", "O", "O", "O", "O", "O", "O", "O", "O", "O", "O", "O", "O", "Zr", "Zr", "Zr", "Zr", "Zr", "Zr", "Zr", "Zr", "Ti", "Ti", "Ti", "Ba", "Ba", "Ba", "Ca", "Ca", "Ca", "Ba", "Ba", "Ca", "Ca", "Ca", "O", "O", "O", "O", "O", "O", "O", "O", "O", "O", "O", "O", "O", "O", "O", "O", "O", "O", "O", "O", "O", "O", "O", "O", "O", "O", "O", "O", "O", "O", "O", "O", "O", "O", "O", "O", "O", "O", "O", "Ti", "Ti", "Ti", "Ti", "Ti", "Ti", "Ti", "Ti", "Ti", "Ti", "Ti", "Ti", "Ti", "Ba", "Ba", "Ba", "Ba", "Ba", "Ba", "Ba", "Ba", "Ba", "Ba", "Ba", "Ba", "Ba"], "cell": [[5.738, 0.0, 0.0], [0.0, 5.738, 0.0], [-0.116902, 0.071552, 48.174363]], "positions": [[1.361108, 1.550499, 48.167998], [1.10555, 1.749395, 7.751306], [1.072179, 1.769711, 15.923926], [3.997016, 1.199613, 8.139393], [3.95751, 1.232446, 16.31989], [1.406492, 4.224156, 0.201861], [1.655964, 4.590425, 8.219587], [1.61718, 4.621207, 16.398251], [4.54743, 4.040643, 8.607674], [4.500043, 4.072471, 16.81079], [0.075616, 0.354603, 2.100278], [0.111425, 0.434151, 10.23543], [0.059809, 0.472249, 18.431393], [2.676827, 2.723535, 2.108481], [2.502815, 2.710487, 10.300475], [2.463081, 2.752544, 18.500297], [1.293812, 1.638819, 4.359624], [1.265357, 1.660588, 12.591743], [1.192257, 1.752242, 20.754079], [4.143365, 1.377108, 4.171723], [4.13011, 1.453883, 12.309222], [4.057493, 1.493128, 20.502625], [1.557611, 4.338301, 4.034728], [1.48036, 4.362174, 12.229248], [1.471779, 4.450042, 20.405589], [4.430324, 4.080754, 3.788381], [4.345113, 4.155469, 11.946726], [4.317547, 4.202635, 20.242072], [5.550466, 5.335633, 6.135342], [5.499045, 5.381906, 14.30304], [3.153363, 3.081723, 6.056948], [3.107655, 3.105569, 14.237995], [2.956763, 3.061972, 22.477233], [-0.001004, -0.024286, 0.072834], [5.69549, 0.026019, 8.17949], [5.654498, 0.055174, 16.372008], [2.82649, 2.895019, 8.17949], [2.779548, 2.922295, 16.358074], [5.728785, 0.006711, 4.113856], [5.674235, 0.039028, 12.269235], [5.620566, 0.070249, 20.475211], [2.921033, 2.899874, 4.100127], [2.805235, 2.908028, 12.269235], [2.683766, 2.905099, 20.447302], [2.887926, 5.720814, 2.069758], [2.871664, 5.728304, 10.274734], [2.836452, 5.745547, 18.467784], [0.24165, 2.779957, 2.130655], [0.050798, 2.845893, 10.362585], [-0.042192, 2.87296, 18.625399], [2.775398, 0.066803, 6.088381], [2.738806, 0.087753, 14.263736], [5.627083, 2.939692, 5.985015], [5.559671, 2.970164, 14.175885], [5.348822, 3.022146, 22.535275], [1.371753, 1.562505, 24.328406], [1.317686, 1.506086, 32.370667], [1.277657, 1.437045, 40.27547], [4.298272, 1.494035, 24.347565], [4.186686, 1.506018, 32.370963], [4.221046, 1.437042, 40.276715], [4.238293, 1.503009, 0.072751], [1.355386, 4.328161, 24.427008], [1.31751, 4.375086, 32.370667], [1.346413, 4.311364, 40.282746], [4.245913, 4.399916, 24.491473], [4.186509, 4.375018, 32.370963], [4.151499, 4.311482, 40.284614], [4.239967, 4.258805, 0.218545], [5.657013, 0.120155, 26.414472], [5.621322, 0.071533, 34.346259], [5.617995, 0.085388, 42.257423], [2.756954, 2.930679, 26.411592], [2.751874, 2.940533, 34.346259], [2.744306, 2.934328, 42.250375], [1.351837, 1.571885, 28.411453], [1.317686, 1.506086, 36.32185], [1.348178, 1.5769, 44.262856], [4.144619, 1.567569, 28.403611], [4.186685, 1.506018, 36.321554], [4.138951, 1.574521, 44.255683], [1.277673, 4.441433, 28.395274], [1.31751, 4.375086, 36.32185], [1.274864, 4.44348, 44.229834], [4.223755, 4.448296, 28.3843], [4.186509, 4.375018, 36.321554], [4.213381, 4.440886, 44.217394], [5.595574, -0.159756, 22.518558], [5.61906, 0.088935, 30.389473], [5.620874, 0.071571, 38.297146], [5.593886, 0.076033, 46.173396], [2.753081, 2.965432, 30.394792], [2.752322, 2.940571, 38.297146], [2.753875, 3.021568, 46.22319], [5.473506, 0.052749, 24.44701], [5.621098, 0.071552, 32.370815], [5.618513, 0.208127, 40.266812], [2.588393, 2.958077, 24.385206], [2.752098, 2.940552, 32.370815], [2.749042, 3.080844, 40.298951], [2.873348, 2.817579, 0.146539], [5.616351, -0.071481, 28.40798], [5.621098, 0.071552, 36.321702], [5.610931, -0.07217, 44.201214], [2.741953, 2.791021, 28.385899], [2.752098, 2.940552, 36.321702], [2.746169, 2.811614, 44.281407], [2.716277, 0.041834, 26.42347], [2.752101, 0.071543, 34.346259], [2.7458, 0.081351, 42.253076], [5.584583, 2.903139, 26.411671], [5.621094, 2.940543, 34.346259], [5.616252, 2.935571, 42.255028], [2.70155, 0.085895, 22.495741], [2.751227, 0.042687, 30.405327], [2.752094, 0.071561, 38.297146], [2.74169, 0.03566, 46.205215], [5.618269, 2.912038, 30.404199], [5.621102, 2.940561, 38.297146], [5.615582, 2.908348, 46.226352]]}}, "run_times": ["r²SCAN relaxation of a strained layer in the DFT code, 4 runs (20 atoms): 31 to 74 s each on 16 vCPUs (Intel Xeon).", "r²SCAN bands and permittivity of a strained layer in the DFT code, 2 runs (20 atoms): 84 to 124 s each on 16 vCPUs (Intel Xeon).", "r²SCAN, HSE06, dielectric-dependent hybrid and spin–orbit levels of a strained layer in the DFT code, 2 runs (20 atoms): 128 to 416 s each on 16 vCPUs (AMD EPYC, Intel Xeon).", "r²SCAN relaxation of the superlattice (120 atoms): 374 s on 16 vCPUs (Intel Xeon)."]}